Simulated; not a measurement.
{"formula": "AgCu2F8", "space_group": "I222", "property": "a calculation that gave no result", "of": {"calculation": "magnetocrystalline anisotropy", "settings": {"functional": "r2SCAN", "self-consistent": false}}, "method": {"name": "magnetocrystalline anisotropy, for the crystal as relaxed in r²SCAN", "program": "dft"}, "notes": ["The remaining notes are on the crystal's structure and ground state.", "r²SCAN can choose the wrong magnetic order, or give one to a crystal that really has none."], "caution": "The crystal's structure or ground state is in some doubt; see the notes after the results.", "structure": {"cell": {"a": 5.2, "b": 5.205, "c": 10.534}, "sites": [["Ag", "2a", 0, 0, 0], ["Cu", "4j", 0, 0.5, 0.2707], ["F", "8k", 0.1743, 0.3301, 0.8447], ["F", "8k", 0.1858, 0.3451, 0.6111]], "relaxed_in": "r²SCAN", "starting_structure": "a calculated one from the Alexandria database"}, "ground_state": {"method": "r²SCAN", "program": "dft", "energy_above_hull_meV_per_atom": 132, "magnetic_order": "ferromagnetic", "kind_of_order_is_decided_in_this_method": false}, "notes_on_the_results": {"notes": ["The anisotropy is not settled, since the spins' response to spin–orbit coupling could not be solved in second variation. Self-consistent runs, which don't need that response, weren't made.", "The remaining notes are on the crystal's structure and ground state.", "The crystal's relaxation began in space group I422 with 11 atoms in the primitive cell, and didn't keep that symmetry.", "Another structure of this formula, one built by analogy with a form of AgAu₂F₈, in space group P2_1/c, lies 25 meV per atom below the crystal.", "The magnetic order is undecided, since the lowest states are too close to rank with confidence.", "The gap depends on the order: in r²SCAN and on the same k-points, another state, with opposed spins and no net moment, has a gap that is 0.11 eV wider.", "Without a U, the gap in r²SCAN of a compound with moments on an open d shell can be several times too narrow."]}, "run_times": {"this_calculation": ["r²SCAN single point with force-theorem magnetic anisotropy, stopped by an error (22 atoms, 75 k-points, spin-polarised): 83 s on 16 vCPUs (AMD EPYC).", "r²SCAN single point (22 atoms, 75 k-points, spin-polarised): 32 s on 16 vCPUs (AMD EPYC).", "pymatgen, Ewald sums of magnetic dipoles: 1 s on 4 vCPUs (AMD EPYC).", "Together these used 31 vCPU-minutes."]}}